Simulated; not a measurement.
{"material": "amorphous Si₃₀Sn₂₇Ga₂₃In₂₀ oxide", "nominal_atomic_percent": {"Ga": 8.26, "In": 7.18, "O": 64.09, "Si": 10.77, "Sn": 9.69}, "how_its_cells_were_made": "The learned potential PET-MAD-S 1.6 cooled 6 melts of about 103 atoms (starting temperature 3600 to 4100 K) at 79 to 91 K/ps, with its pressure corrected to DFT's, to 45% of their starting temperature, and then to 300 K in a few ps. VASP, in r²SCAN+rVV10 without spin, then relaxed each glass's atoms and volume at 0 K. Springs kept the hot anions from pairing. So fast a quench leaves more disorder than a real glass has, and the composition may really crystallise or unmix.", "cells": 6, "density": {"method": "The volume that VASP's r²SCAN+rVV10 gave after the learned potential's quench.", "known_error": "It was 4% from the measured density (root mean square) in 45 oxide glasses and dense films.", "g_per_cm3": 5.1}, "thermal_conductivity": {"method": "Calculated by the harmonic theory of Allen and Feldman, in r²SCAN+rVV10 without spin, by our plane-wave PAW DFT code. That relaxed each cell's atoms again at its volume, to 0.003 eV/Å, and found its force constants by perturbation theory, at 500 eV and Γ. They were interpolated to 4×4×4 wavevectors, with the long-ranged forces of the Born charges. A mode's diffusivity sums its couplings to the others by the heat flux, and we gave that sum's delta function a Gaussian's standard deviation of 1.2 meV, which is four spacings of the lower half of the modes. The modes have Bose–Einstein statistics, and the structure is frozen at every temperature. Anharmonicity, the long free paths of sound waves, any electrons' heat and a film's interfaces are left out.", "known_error": "It usually reads low, and it failed its check on films. For about 55 bulk oxide glasses at room temperature, it gave a median 0.8 of the measured value, and 0.65 to 1.1 for eight in ten. About a quarter of those were measured as diffusivities, which we multiplied by our own heat capacities. For 19 oxide and nitride films the median was 0.8 too, but that range was 0.5 to 1.6, and it predicted the changes between one laboratory's films no better than assuming none. In–Zn and In–Ga–Zn oxides read 0.45 to 0.75, and no oxide of Hf or Zr could be checked. Other temperatures are nearly unchecked, and the cold values can be much lower still, as Si₃N₄'s was at 100 K.", "numerical_tests": "In tests on three to fourteen oxide cells each, other k-points, a higher cutoff or HSE06 moved the value at 300 K by under 2%. Twice the atoms moved Al₂O₃'s by 2%, and SiO₂'s by −1 ± 8%. VASP's force constants, with our own sum, agreed within 3% in two cells.", "at_300_k_w_per_m_k": 0.676, "its_standard_error_over_the_cells": 0.01, "by_cell_at_300_k_w_per_m_k": {"1": 0.68, "2": 0.721, "3": 0.672, "4": 0.687, "5": 0.634, "6": 0.664}, "thermal_diffusivity_at_300_k_mm2_per_s": 0.294, "by_temperature_w_per_m_k": {"100 K": 0.385, "150 K": 0.504, "200 K": 0.583, "250 K": 0.638, "300 K": 0.676, "400 K": 0.725, "500 K": 0.754, "600 K": 0.771}}, "minimum_thermal_conductivity": {"method": "Cahill and Pohl's formula, for comparison, with the speeds of sound from Voigt's averages of VASP's r²SCAN+rVV10 elastic constants. For those a learned potential proposed how the ions follow a strain.", "known_error": "For about 75 oxides and nitrides, the value at 300 K was a median 1.0 times the measured one, and 0.7 to 1.6 for eight in ten. Such cells' Young's moduli average about a fifth under the measured ones, so the speeds are probably a tenth low.", "longitudinal_and_transverse_speeds_km_per_s": [5.0, 2.61], "at_300_k_w_per_m_k": 0.94, "at_high_temperature_w_per_m_k": 1.0}, "thermodynamics": {"method": "Our harmonic sums over the same r²SCAN+rVV10 modes of our DFT code, at constant volume.", "known_error": "They weren't checked against measurements. They leave out anharmonicity, expansion, the glass transition and the configurational entropy.", "heat_capacity_j_per_g_k": {"100 K": 0.185, "150 K": 0.277, "200 K": 0.35, "250 K": 0.407, "300 K": 0.451, "400 K": 0.512, "500 K": 0.55, "600 K": 0.574}, "vibrational_entropy_at_300_k_j_per_k_and_mole_of_atoms": 18.4, "zero_point_energy_mev_per_atom": 79.0}, "vibrations": {"method": "Our sums over the same harmonic r²SCAN+rVV10 modes and Allen–Feldman diffusivities of our DFT code, with the cells pooled. A participation ratio is 1 where all atoms share a mode's energy equally.", "known_error": "They weren't checked against measurements. In four cells of various glasses, VASP's wavenumbers agreed within about 5 cm⁻¹ (root mean square). So small a cell describes the lowest band poorly, and overstates a localised mode's participation ratio.", "columns": ["per cent of the modes", "their mean diffusivity in mm²/s", "per cent of the conductivity at 300 K", "their mean participation ratio at Γ", "per cent of the infrared intensity at Γ, by the Born charges of every cell"], "by_wavenumber_per_cm": {"0 to 100": [8.5, 0.575, 23.5, 0.24, 1.0], "100 to 200": [17.4, 0.404, 32.6, 0.35, 4.5], "200 to 300": [15.6, 0.287, 19.3, 0.39, 9.0], "300 to 400": [11.6, 0.191, 8.5, 0.31, 8.6], "400 to 500": [11.2, 0.169, 6.3, 0.27, 13.1], "500 to 600": [10.6, 0.181, 5.4, 0.24, 13.3], "600 to 700": [7.5, 0.143, 2.5, 0.15, 10.5], "700 to 800": [5.2, 0.062, 0.6, 0.08, 6.2], "800 to 900": [3.9, 0.09, 0.5, 0.07, 9.7], "900 to 1000": [4.0, 0.089, 0.4, 0.07, 10.3], "1000 to 1100": [3.4, 0.102, 0.3, 0.06, 10.1], "1100 to 1200": [1.0, 0.094, 0.1, 0.04, 3.6]}}, "dielectric_response": {"method": "Perturbation theory in r²SCAN+rVV10 by our DFT code, on a shifted 2×2×2 mesh, with the ions' part from the harmonic modes at Γ. One soft mode can dominate that part in a cell, so these are medians over every cell.", "known_error": "These weren't themselves checked against measurements. In 356 oxide cells both constants were a median 2% above those of a method in VASP, whose static constant erred by about 25% against measured oxides. That one was 1.6 to 1.8 times too high for five of nine films with much La or Zr, and only 0.4 to 0.6 of the four highest measured constants, those of Nb₂O₅, SrTa₂O₆, LaLuO₃ and a bismuth borate.", "electronic_dielectric_constant": 3.48, "static_dielectric_constant": 11.3, "mean_born_charges_e": {"Ga": 2.96, "In": 3.29, "O": -1.91, "Si": 3.32, "Sn": 3.92}}, "run_times": ["r²SCAN+rVV10 relaxation, perturbation theory with a field and Allen–Feldman sums in our DFT code, 6 runs (103 atoms): 589 to 655 s each on 16 vCPUs (AMD EPYC)."]}